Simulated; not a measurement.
{"subject": "Diffusion of one Ru adatom on Cu(111) with Ga in a quarter of its top layer", "series": ["Adatoms on Cu(111) with Ga in a quarter of its top layer, in which the adatom changes", "Ru adatoms on Cu(111), with a solute in a quarter of its top layer, in which the solute changes"], "substrate": "The cell has Cu₆₀Ga₄ and one adatom, in 10.07 × 10.07 Å at 60°, and is 21.7 Å high. It was cut from the fcc crystal (a = 3.561 Å in r²SCAN+rVV10), with close-packed rows along x, and its lowest 32 atoms are held. The added element's arrangement is a chosen model, p(2×2), and wasn't compared with others, such as mixed, clustered or misfitted ones. The clean slab was relaxed in each semilocal method, also from one random shake, which found nothing lower by over 0.02 eV. No other reconstruction was tried, whatever the real face does.", "method": {"r²SCAN+rVV10": "Plane-wave PAW in the DFT code, with a cutoff of 450 eV (the middle of a smooth one), 3 × 3 k-points centred on Γ, Gaussian smearing of 0.15 eV extrapolated to zero, and a dipole correction. Spin is collinear, with a free moment. Each site and saddle is converged to 0.03 eV/Å on DFT's own forces, and each saddle's DFT curvature along its path is negative or nearly zero, unless a doubt says otherwise. Forces had an SCF tolerance of 1e-6 eV an atom, which is looser than the default. Each energy had the default, and the program's search for lower electronic states.", "PBEsol": "Converged in the same way at its own lattice constant (+0.1%), with a cutoff of 420 eV. r²SCAN+rVV10's points didn't give its barriers, so it had a search of its own, from those paths.", "RPBE": "Converged in the same way at its own lattice constant (+3.2%), with a cutoff of 420 eV. r²SCAN+rVV10's points didn't give its barriers, so it had a search of its own, from those paths.", "search": "The learned potential PET-MAD-S v1.6.0 and then PET-OMat-S v1.0.0, corrected to this case's 28 r²SCAN+rVV10 points, proposed the structures. From 10 unlike places it found 3 sites and traced 5 paths between sites, and 6 exchanges with one surface atom, of which DFT followed the lowest if it came within about 0.6 eV of the hops. Every energy here is DFT's, but which sites a saddle joins, and the stability of each point in other directions, rest on that corrected potential. An exchange that DFT didn't follow can still end far below the adatom's lowest site.", "left_out": "The energies have no zero-point or thermal part, and no spin–orbit coupling. The cell is neutral, and the surface has no defects but those named."}, "known_errors": ["No measurement on a strained, capped, alloyed or partly covered metal was compared. Against 87 measured barriers on flat faces, mostly of metals, r²SCAN+rVV10's median error is 26% (0.08 eV), more often too high than too low, which misses our mark of 20%. Between cases that share an adatom or a substrate and differ by over 0.1 eV, it has the right order in 169 of 186 pairs, with a mean error of 47% of the mean difference. The measurements have errors too, and those of different laboratories sometimes differ severalfold. On the 67 that all three have, the median errors are 25% in r²SCAN+rVV10, 26% in PBEsol and 19% in RPBE.", "Against 26 measured adsorption energies of metal atoms, nearly all on metals, r²SCAN+rVV10's median error is 26% (0.53 eV; always guessing the measured median gives 15%), and it binds too strongly in 21. That misses our mark of 10%.", "A harder search from other starts, begun on another potential, was made for 24 random cases of this sort. It changed none of 31 barriers by over 0.03 eV, and 2 more had a value in only one of the searches. Rearranged structures are only met by chance, and it met one over 0.1 eV below the usual search's lowest in 1 of those cases. In one its lowest site was 1.6 eV (20%) higher.", "In 15 random cases on flat metals, two more layers with a finer k-mesh and more vacuum changed barriers by a mean of 0.01 eV (2% of their mean size) and at most 0.03 eV, and adsorption energies by a mean of 0.04 eV (1% or less of their mean size) and at most 0.14 eV. In 1 case the larger cell gave no barrier. In one more the two cells' lowest sites were unlike structures, 2.8 eV apart.", "In 11 random cases on flat metals, a wider cell changed barriers by a mean of 0.01 eV (3% of their mean size) and at most 0.07 eV, and adsorption energies by a mean of 0.04 eV (1% of their mean size) and at most 0.11 eV. In one more the two cells' lowest sites were unlike structures, 1.1 eV apart."], "meanings": "An adsorption energy is from the clean slab and the free atom, and is negative where the atom binds. A barrier for hopping is the highest saddle on the lowest route that was found from the adatom's lowest site to a copy of it, less that site's energy. A structure counts as rearranged, and not as a site, if an atom of the slab has left its place, or if the adatom lies over 2 Å below where it would touch the slab from above (by covalent radii). In an exchange the adatom takes a surface atom's place, and that atom becomes the adatom. Its barrier also counts from the lowest site.", "energies_eV": {"barrier for hopping, in the easiest direction": {"r²SCAN+rVV10": 0.117, "PBEsol": 0.113, "RPBE": 0.106}, "barrier for exchange with a surface atom": {"PBEsol": 0.606, "RPBE": 0.456}, "adsorption energy": {"r²SCAN+rVV10": -3.531, "PBEsol": -4.228, "RPBE": -2.981}}, "agreement_between_methods": ["The barrier for hopping spans 0.011 eV among these 3 methods, or 10% of their mean size.", "The adsorption energy spans 1.247 eV among these 3 methods, or 35% of their mean size.", "Of the easiest hop and exchange, the easiest hop is lower in PBEsol and RPBE.", "They agree on the sign of each energy that more than one of them gives."], "rates_per_second": {"about": "At 25, 100, 250 and 400 °C, for crossing one copy of that saddle from the site that its barrier counts from, by transition-state theory with no tunnelling or recrossing. Every method takes r²SCAN+rVV10's prefactors, which treat the adatom alone, on a held slab, as a quantum harmonic oscillator. The prefactors haven't been checked against measurements, and an error of 0.1 eV in a barrier changes a rate 49-fold at 25 °C and 5.6-fold at 400 °C.", "hopping, in the easiest direction": {"prefactor": "2.0e12, 2.0e12, 2.0e12, 2.0e12 (from vibrations of 2.1, 3.1 and 5.1 THz at the site, and 3.2 and 5.1 THz across the saddle)", "note": "The barrier is under 3 kT from 250 °C in r²SCAN+rVV10, PBEsol and RPBE. The motion is then no longer by separate hops, and the rate is only a scale.", "r²SCAN+rVV10": "2.1e10, 5.3e10, 1.5e11, 2.7e11", "PBEsol": "2.5e10, 6.0e10, 1.6e11, 2.9e11", "RPBE": "3.2e10, 7.4e10, 1.9e11, 3.2e11", "fastest_over_slowest": "1.5, 1.4, 1.3, 1.2"}, "exchange with a surface atom": {"prefactor": "2.0e12, 2.0e12, 2.0e12, 2.0e12 (assumed to be that for hopping in the easiest direction, so these rates may be tenfold off or more)", "PBEsol": "1.1e2, 1.3e4, 2.9e6, 5.8e7", "RPBE": "3.9e4, 1.4e6, 8.1e7, 7.7e8", "fastest_over_slowest": "3.4e2, 1.1e2, 28, 13"}}, "routes_in_r²SCAN+rVV10": {"barrier for hopping, in the easiest direction": "Routes of this height span the whole plane. On the corrected potential one of them has 4 moves, of 1.0, 1.8, 1.0 and 1.4 Å, and advances by (2.5, 4.4) Å."}, "sites_and_saddles_in_r²SCAN+rVV10": {"lowest site": {"place": "a bridge", "nearest_neighbours_A": "2 Cu at 2.40, 1 Ga at 2.57, 1 Cu at 2.75", "height_over_the_clean_slab's_outermost_atom_A": 1.68, "most_displaced_atom_of_the_slab": "Ga, by 0.20 Å", "adatom's_Bader_charge_e": 0.0, "adatom's_Hirshfeld_moment_muB": 2.3, "cell's_moment_muB": 2.02, "change_in_the_work_function_eV": -0.56, "atoms_around_the_adatom_A": "Ru 0.00 0.00 0.00; Cu -0.74 -1.17 -1.96; Cu 0.64 1.23 -1.96; Ga 1.82 -1.05 -1.48; Cu -1.86 1.07 -1.73; Ga -3.22 -1.07 -1.67; Ga -0.68 3.33 -1.67; Cu 0.59 -3.27 -1.87; Cu 3.13 1.12 -1.87; Cu -0.66 0.38 -3.93"}, "saddle of the hop": {"energy_over_the_lowest_site_eV": 0.117, "place": "0.4 Å from an hcp hollow (above an atom of the second layer)", "nearest_neighbours_A": "1 Cu at 2.37, 1 Ga at 2.39, 1 Cu at 2.53", "height_over_the_clean_slab's_outermost_atom_A": 1.68, "most_displaced_atom_of_the_slab": "Cu, by 0.20 Å", "adatom's_Bader_charge_e": -0.04, "adatom's_Hirshfeld_moment_muB": 2.18, "cell's_moment_muB": 1.77, "change_in_the_work_function_eV": -0.55, "adatom's_rough_share_of_the_motion_along_the_path": 0.74, "atoms_around_the_adatom_A": "Ru 0.00 0.00 0.00; Cu -1.19 0.46 -1.99; Ga 1.60 0.45 -1.72; Cu 0.21 -1.75 -1.81; Cu 0.20 2.55 -1.77; Cu -2.30 -1.75 -1.81; Cu 2.75 -1.77 -1.86; Cu 0.21 -0.29 -3.92; Cu -2.31 2.64 -1.85; Ga -3.60 0.43 -1.67"}, "other site 1": {"energy_over_the_lowest_site_eV": 0.013, "place": "a bridge", "nearest_neighbours_A": "2 Cu at 2.39, 1 Ga at 2.60, 1 Cu at 2.70", "height_over_the_clean_slab's_outermost_atom_A": 1.67, "most_displaced_atom_of_the_slab": "Ga, by 0.23 Å", "adatom's_Bader_charge_e": 0.01, "adatom's_Hirshfeld_moment_muB": 2.33, "cell's_moment_muB": 2.14, "change_in_the_work_function_eV": -0.54, "atoms_around_the_adatom_A": "Ru 0.00 0.00 0.00; Cu -0.66 1.22 -1.95; Cu 0.72 -1.18 -1.95; Ga 1.87 1.08 -1.45; Cu -1.80 -1.04 -1.73; Ga -3.15 1.11 -1.64; Ga -0.61 -3.28 -1.64; Cu 0.66 3.31 -1.85; Cu 3.20 -1.09 -1.85; Cu 0.65 0.38 -3.91"}, "other site 2": {"energy_over_the_lowest_site_eV": 0.084, "place": "0.3 Å from a bridge", "nearest_neighbours_A": "1 Cu at 2.36, 1 Ga at 2.38, 1 Cu at 2.61", "height_over_the_clean_slab's_outermost_atom_A": 1.66, "most_displaced_atom_of_the_slab": "Cu, by 0.22 Å", "adatom's_Bader_charge_e": -0.05, "adatom's_Hirshfeld_moment_muB": 2.14, "cell's_moment_muB": 1.7, "change_in_the_work_function_eV": -0.54, "atoms_around_the_adatom_A": "Ru 0.00 0.00 0.00; Cu 0.44 1.19 -1.99; Ga -0.97 -1.27 -1.75; Cu 1.59 -1.12 -1.74; Cu -2.06 1.00 -1.71; Cu 2.90 1.03 -1.81; Cu -0.90 3.25 -1.83; Cu 0.38 -3.37 -1.85; Ga 1.64 3.26 -1.65; Cu -0.88 0.31 -3.90; Cu -3.45 -1.15 -1.85"}}, "in_the_other_searches": {"PBEsol": {"lowest site": {"place": "a bridge", "nearest_neighbours_A": "2 Cu at 2.36, 1 Ga at 2.43, 1 Cu at 2.78", "size_of_the_adatom's_moment_muB": 1.31}, "saddle of the easiest hop": {"place": "0.5 Å from an fcc hollow (above no atom of the second layer)", "nearest_neighbours_A": "1 Cu at 2.30, 1 Cu at 2.48, 1 Cu at 2.49", "size_of_the_adatom's_moment_muB": 1.3}}, "RPBE": {"lowest site": {"place": "0.2 Å from a bridge", "nearest_neighbours_A": "2 Cu at 2.42, 1 Ga at 2.49, 1 Cu at 2.89", "size_of_the_adatom's_moment_muB": 1.78}, "saddle of the easiest hop": {"place": "0.5 Å from an fcc hollow (above no atom of the second layer)", "nearest_neighbours_A": "1 Cu at 2.36, 1 Cu at 2.56, 1 Cu at 2.57", "size_of_the_adatom's_moment_muB": 1.73}}}, "clean_surface": {"work_function_eV": {"r²SCAN+rVV10": 4.85, "PBEsol": 4.81, "RPBE": 4.5}, "top_layer's_d_band_centre_from_the_Fermi_level_eV": {"r²SCAN+rVV10": {"Cu": -2.8}}}, "free_atom": {"moment_muB": {"r²SCAN+rVV10": 4.0, "PBEsol": 4.0, "RPBE": 4.0}}, "run_times": ["r²SCAN+rVV10 relaxation of a bulk metal in the DFT code (1 atoms): 8 s on 8 vCPUs (AMD EPYC).", "r²SCAN+rVV10 relaxation of a clean slab (64 atoms): 292 s on 16 vCPUs (AMD EPYC).", "search for sites and paths on the learned potential PET-MAD-S v1.6.0 (65 atoms): 554 s on 8 vCPUs (AMD EPYC).", "r²SCAN+rVV10 single points that steer the search in the DFT code, 8 runs (65 atoms): 56 to 351 s each on 16 vCPUs (AMD EPYC, Intel Xeon, Intel Xeon 6975P-C, Intel Xeon Platinum 8488C).", "search for sites and paths on the learned potential PET-OMat-S v1.0.0, corrected to the DFT points so far, 11 runs (65 atoms): 169 to 406 s each on 8 vCPUs (AMD EPYC, Intel Xeon).", "r²SCAN+rVV10 points that settle a minimum, and its search for lower states, in the DFT code, 3 runs (65 atoms): 216 to 479 s each on 16 vCPUs (AMD EPYC).", "r²SCAN+rVV10 points that settle a saddle, and its search for lower states, in the DFT code, 4 runs (65 atoms): 352 to 973 s each on 16 vCPUs (AMD EPYC, Intel Xeon).", "r²SCAN+rVV10 single point of a clean slab, with the search for lower states, in the DFT code (64 atoms): 508 s on 16 vCPUs (AMD EPYC).", "r²SCAN+rVV10 states of a free atom in the DFT code (1 atoms): 40 s on 8 vCPUs (AMD EPYC).", "r²SCAN+rVV10 single points for the adatom's vibrations in the DFT code, 2 runs (65 atoms): 405 to 506 s each on 16 vCPUs (AMD EPYC, Intel Xeon).", "PBEsol relaxation of a bulk metal in the DFT code (1 atoms): 7 s on 8 vCPUs (AMD EPYC).", "PBEsol relaxation of a clean slab, 2 runs (64 atoms): 46 to 357 s each on 16 vCPUs (Intel Xeon).", "PBEsol single point of a clean slab, with the search for lower states, in the DFT code (64 atoms): 435 s on 16 vCPUs (Intel Xeon).", "PBEsol states of a free atom in the DFT code (1 atoms): 14 s on 8 vCPUs (AMD EPYC).", "PBEsol points that settle a minimum, and its search for lower states, in the DFT code, 4 runs (65 atoms): 310 to 651 s each on 16 vCPUs (AMD EPYC 9755, Intel Xeon, Intel Xeon 6975P-C).", "PBEsol points that settle a saddle, and its search for lower states, in the DFT code, 5 runs (65 atoms): 344 to 493 s each on 16 vCPUs (Intel Xeon, Intel Xeon 6975P-C).", "PBEsol single points that steer the search in the DFT code, 4 runs (65 atoms): 142 to 209 s each on 16 vCPUs (AMD EPYC 9755, Intel Xeon, Intel Xeon 6975P-C).", "RPBE relaxation of a bulk metal in the DFT code (1 atoms): 6 s on 8 vCPUs (AMD EPYC).", "RPBE relaxation of a clean slab, 2 runs (64 atoms): 30 to 392 s each on 16 vCPUs (AMD EPYC, Intel Xeon).", "RPBE single point of a clean slab, with the search for lower states, in the DFT code (64 atoms): 255 s on 16 vCPUs (AMD EPYC).", "RPBE states of a free atom in the DFT code (1 atoms): 16 s on 8 vCPUs (AMD EPYC).", "RPBE points that settle a minimum, and its search for lower states, in the DFT code, 4 runs (65 atoms): 360 to 525 s each on 16 vCPUs (AMD EPYC, Intel Xeon 6975P-C, Intel Xeon Platinum 8488C).", "RPBE points that settle a saddle, and its search for lower states, in the DFT code, 5 runs (65 atoms): 341 to 670 s each on 16 vCPUs (AMD EPYC, AMD EPYC 9755, Intel Xeon).", "RPBE single points that steer the search in the DFT code, 3 runs (65 atoms): 159 to 336 s each on 16 vCPUs (Intel Xeon)."]}